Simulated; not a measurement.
{"formula": "Mg4InGa", "space_group": "C2/m", "property": "orbital make-up of the electronic states", "method": {"name": "r²SCAN, with Löwdin's projections of the states", "program": "our DFT code", "known_error": "In our tests on 61 crystals, our DFT code and VASP agreed within 0.05 eV on a centre and 1 point on a share nine times in ten, but another choice of orbitals often changes a share by 10 to 60% of itself, and typically moves a centre by 0.1 eV, or by 0.3 for an early metal's d and 0.7 for a metal's p."}, "notes": ["Our DFT code projects the states on free atoms' orbitals, made orthogonal by Löwdin's method, and our own script averages over energy, so counts and shares are approximate.", "A shell's centre is the mean energy of the middle 80% of its filled states, over all its element's atoms, and its marks are the means around their 10% and 90% points. Its count includes its share of the bonds, so a formally empty shell has one too.", "Energies are from the Fermi level, and states are counted down to −17 eV. A shell may have gaps between its marks, so its centre is a mean and needn't be a level. Weight in a distant band can pull a mark far out, and the centre too.", "Densities of states are of both spins, and are converged to about 5%, except beside narrow peaks and in dips. Those at the Fermi level are averaged over about 0.1 eV, so beside a steep edge they take in its tail.", "These states are calculated without spin–orbit coupling, which would split In 5p."], "caution": "Some of these results are doubtful; see the notes after them.", "structure": {"cell": {"a": 10.219, "b": 3.192, "c": 8.613, "beta": 115.22}, "sites": [["Mg", "4i", 0.3337, 0, 0.1805], ["Mg", "4i", 0.3429, 0, 0.6584], ["In", "2a", 0, 0, 0], ["Ga", "2c", 0, 0, 0.5]], "relaxed_in": "r²SCAN", "starting_structure": "a calculated one from the Alexandria database"}, "values": {"filled_shells": {"In 5s": {"electrons_per_atom": 1.5, "centre_eV": -5.58, "lower_mark_eV": -8.1, "upper_mark_eV": -1.5}, "In 5p": {"electrons_per_atom": 3.2, "centre_eV": -2.85, "lower_mark_eV": -6.0, "upper_mark_eV": -0.7}, "Ga 4s": {"electrons_per_atom": 1.7, "centre_eV": -6.03, "lower_mark_eV": -8.5, "upper_mark_eV": -1.8}, "Ga 4p": {"electrons_per_atom": 3.2, "centre_eV": -2.76, "lower_mark_eV": -5.9, "upper_mark_eV": -0.7}}, "states_at_the_fermi_level_per_eV_per_atom": 0.3, "mean_states_per_eV_per_atom_in_ranges_from_the_fermi_level": {"−1.5 to 0 eV": 0.36, "−0.3 to 0 eV": 0.3, "0 to 0.3 eV": 0.35, "0 to 1.5 eV": 0.4}, "shares_at_the_fermi_level_percent": {"Ga 4p": 20, "In 5p": 20, "In 5s": 5, "Ga 4s": 5, "the rest": 50}, "states_at_the_fermi_level_per_eV_per_atom_of_its_element": {"In 5s": 0.099, "In 5p": 0.35, "Ga 4s": 0.083, "Ga 4p": 0.37}}, "ground_state": {"method": "r²SCAN", "program": "our DFT code", "energy_above_hull_meV_per_atom": 58, "magnetic_order": "none"}, "notes_on_the_results": {"notes": ["Within 1.5 eV of the Fermi level the density of states, per eV and atom and averaged over about 0.1 eV, is highest (0.44) at −0.75 eV. Within 1.5 eV of the Fermi level it is lowest (0.29) at −0.30 eV.", "The rest of the states lies in shells that aren't named, such as most elements' outer s, or in no orbital, as between the atoms. At the Fermi level it is so large that the named shells are a poor description. Most metals' empty p shells aren't projected on, so their neighbours' counts and shares take in part of that weight."]}, "run_times": {"this_property": ["Our DFT code, r²SCAN single point with density of states (6 atoms, 12×12×12 k-mesh, 22×22×22 k-mesh for the density of states): 92 s on 16 vCPUs (Intel Xeon)."]}}